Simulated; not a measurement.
{"formula": "CsKPtP2", "space_group": "Cmcm", "property": "orbital make-up of the electronic states", "method": {"name": "r²SCAN+rVV10, with Löwdin's projections of the states", "program": "our DFT code", "known_error": "In our tests on 61 crystals, our DFT code and VASP agreed within 0.05 eV on a centre and 1 point on a share nine times in ten, but another choice of orbitals often changes a share by 10 to 60% of itself, and typically moves a centre by 0.1 eV, or by 0.3 for an early metal's d and 0.7 for a metal's p."}, "notes": ["Our DFT code projects the states on free atoms' orbitals, made orthogonal by Löwdin's method, and our own script averages over energy, so counts and shares are approximate.", "A shell's centre is the mean energy of the middle 80% of its filled states, over all its element's atoms, and its marks are the means around their 10% and 90% points. Its count includes its share of the bonds, so a formally empty shell has one too.", "Energies are from the valence-band top, and states are counted down to −12 eV, or −17 for Cs 5p, K 3p and P 3p. A shell may have gaps between its marks, so its centre is a mean and needn't be a level. Weight in a distant band can pull a mark far out, and the centre too.", "The shares of the highest filled and the lowest empty state are means over any states that are degenerate with them. Those within 0.3 eV can differ, since a flatter band nearby can outweigh that state.", "The rest of the states lies in shells that aren't named, such as most elements' outer s, or in no orbital, as between the atoms. Most metals' empty p shells aren't projected on, so their neighbours' counts and shares take in part of that weight.", "The empty d shell of Cs isn't projected on, so the other atoms' shares take in part of that weight.", "These states are calculated without spin–orbit coupling, which would split Cs 5p and Pt 5d."], "caution": "The crystal's structure or ground state is in some doubt; see the notes after the results.", "structure": {"cell": {"a": 6.756, "b": 13.283, "c": 6.165}, "sites": [["Cs", "4c", 0, 0.4025, 0.25], ["K", "4c", 0, 0.7886, 0.25], ["Pt", "4a", 0, 0, 0], ["P", "8g", 0.1615, 0.1115, 0.25]], "relaxed_in": "r²SCAN+rVV10", "starting_structure": "a calculated one, made by putting other elements into a structure from the Materials Project or the Crystallography Open Database and relaxing it with the learned potential PET-OMat"}, "values": {"filled_shells": {"Cs 5p": {"electrons_per_atom": 6.0, "centre_eV": -9.87, "lower_mark_eV": -10.3, "upper_mark_eV": -9.3}, "K 3p": {"electrons_per_atom": 6.0, "centre_eV": -15.03, "lower_mark_eV": -15.1, "upper_mark_eV": -15.0}, "Pt 5d": {"electrons_per_atom": 9.0, "centre_eV": -3.0, "lower_mark_eV": -5.5, "upper_mark_eV": -1.1}, "P 3p": {"electrons_per_atom": 3.9, "centre_eV": -3.26, "lower_mark_eV": -7.3, "upper_mark_eV": -0.8}}, "shares_within_0.3_eV_of_the_valence_band_top_percent": {"Pt 5d": 73, "P 3p": 16, "the rest": 11}, "shares_within_0.3_eV_of_the_conduction_band_bottom_percent": {"P 3p": 64, "Pt 5d": 8, "the rest": 27}, "shares_of_the_highest_filled_state_percent": {"Pt 5d": 76, "P 3p": 14, "the rest": 10}, "shares_of_the_lowest_empty_state_percent": {"P 3p": 62, "Pt 5d": 8, "the rest": 30}}, "ground_state": {"method": "r²SCAN+rVV10", "program": "our DFT code", "energy_above_hull_meV_per_atom": 0, "magnetic_order": "none"}, "notes_on_the_results": {"notes": ["The highest energy at which Cs 5p holds most of the states is −9.59 eV, and the next band begins 0.25 eV above that. The highest energy at which K 3p holds most of the states is −14.94 eV, and the next band begins 1.05 eV above that.", "The remaining notes are on the crystal's structure and ground state.", "At its size, the gap in r²SCAN+rVV10 is typically 20 to 40% too narrow, by our tests, and can be under half the real one."]}, "run_times": {"this_property": ["Our DFT code, r²SCAN+rVV10 single point with density of states (10 atoms, 5×5×5 k-mesh, 9×9×9 k-mesh for the density of states): 27 s on 16 vCPUs (Intel Xeon)."]}}